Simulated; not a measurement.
{"formula": "CaZnSi", "space_group": "P6_3/mmc", "property": "electric field gradients and quadrupole couplings", "method": {"name": "r²SCAN", "program": "dft", "known_error": "In our tests on 74 crystals, 83 quadrupole couplings of various elements lay typically 10% from the measured ones, and within 25% four times in five, though small ones can be far off."}, "notes": ["The gradients are for atoms at rest. Vzz is the tensor's principal value of largest size. A coupling is the size of eQVzz/h, for the isotope's tabulated quadrupole moment Q (Stone, IAEA, INDC(NDS)-0833, 2021)."], "caution": "Some of these results are doubtful; see the notes after them.", "values": {"sites": {"Ca": {"Vzz_1e21_V_per_m2": -0.15, "asymmetry": 0.0, "isotope": "43Ca", "quadrupole_coupling_size_MHz": 0.153, "highest_NQR_line_MHz": 0.033}, "Zn": {"Vzz_1e21_V_per_m2": 12.0, "asymmetry": 0.0, "Vzz_axis": "along c", "isotope": "67Zn", "quadrupole_coupling_size_MHz": 35.5, "highest_NQR_line_MHz": 10.7}, "Si": {"Vzz_1e21_V_per_m2": -0.06, "asymmetry": 0.0}}}, "structure": {"cell": {"a": 4.195, "c": 8.285}, "sites": [["Ca", "2a", 0, 0, 0], ["Zn", "2c", "1/3", "2/3", 0.25], ["Si", "2d", "1/3", "2/3", 0.75]], "relaxed_in": "r²SCAN", "starting_structure": "a calculated one from the Materials Project"}, "ground_state": {"method": "r²SCAN", "program": "dft", "energy_above_hull_meV_per_atom": 0, "magnetic_order": "none"}, "notes_on_the_results": {"notes": ["At Ca and Si, a coarser mesh of k-points may change the gradient by up to a quarter, or by 0.04 × 10²¹ V/m² where it is small.", "The remaining notes are on the crystal's structure and ground state.", "Learned potentials relaxed some other structures of this formula and put them higher, and DFT didn't calculate them, so one may still be lower."]}, "run_times": {"this_property": ["r²SCAN single point with electric field gradients (6 atoms, 4,000 k-points): 8 s on 16 vCPUs (AMD EPYC).", "r²SCAN single point with electric field gradients (6 atoms, 1,800 k-points): 14 s on 4 vCPUs (Intel Xeon).", "Together these used 3.1 vCPU-minutes."]}}